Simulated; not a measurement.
{"formula": "Sc4IrSb", "space_group": "P2_1/m", "property": "Bader charges", "method": {"name": "r²SCAN, with Bader's analysis of the density", "program": "our DFT code", "known_error": "In our tests on over 100 crystals, our DFT code's and VASP's mean charges of an element differed by 0.01 e in the median, and by about 0.3 e at most, in perchlorates, where our DFT code's match a calculation with all the electrons."}, "notes": ["Sites are numbered by element in the order of the structure's list, and are given only where an element's atoms differ by 0.05 e or more.", "A Bader charge is not an oxidation state: in a salt it's usually smaller, and in an alloy it also counts how the atoms share the space.", "Our own script averages the atoms' charges, and gives any maximum of the density on a bond between two like atoms of a non-metal or metalloid to those atoms.", "Electrons between the atoms, as in an electride, count as an atom's unless the density has a maximum there.", "The values leave out spin–orbit coupling."], "caution": "The crystal's structure or ground state is in some doubt; see the notes after the results.", "structure": {"cell": {"a": 5.319, "b": 6.056, "c": 8.066, "beta": 99.36}, "sites": [["Sc", "2e", 0.1438, 0.25, 0.0524], ["Sc", "2e", 0.7898, 0.25, 0.657], ["Sc", "4f", 0.3204, 0.5091, 0.7469], ["Ir", "2e", 0.6389, 0.25, 0.9626], ["Sb", "2e", 0.2271, 0.25, 0.4233]], "relaxed_in": "r²SCAN", "starting_structure": "a calculated one from the Alexandria database"}, "values": {"mean_charges_e": {"Sc": 1.25, "Ir": -2.93, "Sb": -2.05}, "charges_of_unlike_sites_e": {"Sc1": 1.51, "Sc2": 1.1, "Sc3": 1.19}, "mean_basin_volumes_Å3": {"Sc": 13.8, "Ir": 34.2, "Sb": 38.9}}, "ground_state": {"method": "r²SCAN", "program": "our DFT code", "energy_above_hull_meV_per_atom": 98, "magnetic_order": "ferromagnetic", "kind_of_order_is_decided_in_this_method": false}, "notes_on_the_results": {"notes": ["The remaining notes are on the crystal's structure and ground state.", "The magnetic order is undecided, since the lowest states are too close to rank with confidence. DFT often gives a metal weak moments that the real one lacks, so this one's may not be real."]}, "run_times": {"this_property": ["Our DFT code, r²SCAN single point with Bader charges, 2 runs (12 atoms, 360 k-points, spin-polarised): 89 s to 1.7 min each on 16 vCPUs (Intel Xeon)."]}}